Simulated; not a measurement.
{"formula": "SiAsH", "space_group": "Pm", "property": "spin–orbit splittings at the band edges", "method": {"name": "r²SCAN with spin–orbit coupling", "program": "dft", "known_error": "In our tests on 11 semiconductors with no atom heavier than tellurium, r²SCAN's split-off energies were typically 5% under the measured ones (in Carrier and Wei, arXiv:cond-mat/0403409), while its gaps are usually too narrow, and its spin splittings have had only one test against measurement (Sakano et al., arXiv:1205.3005)."}, "notes": ["The bands, and so the gap, were made self-consistent with spin–orbit coupling, with no atom moved.", "Coordinates of k are in the reciprocal axes of the conventional cell.", "The remaining notes are on the crystal's structure and ground state.", "The gap in r²SCAN+rVV10 is typically 20 to 30% too narrow, by our tests."], "values": {"r²SCAN_gap_without_the_coupling_eV": 1.82, "r²SCAN_gap_with_the_coupling_eV": 1.81, "valence_top_at": "near k = (0.33, 0, −0.31)", "conduction_bottom_at": "zone-boundary point k = (0.5, 0, 0)", "valence_spin_splitting_meV": 9, "conduction_spin_splitting_meV": 0, "conduction_spin_splitting_coefficient_α_eV_Å": 0.11}, "structure": {"cell": {"a": 4.987, "b": 3.659, "c": 5.964, "beta": 106.95}, "sites": [["Si", "1a", 0, 0, 0], ["Si", "1b", 0.1844, 0.5, 0.543], ["As", "1a", 0.8988, 0, 0.3655], ["As", "1b", 0.283, 0.5, 0.9584], ["H", "1a", 0.7213, 0, 0.8187], ["H", "1b", 0.466, 0.5, 0.5038]], "relaxed_in": "r²SCAN+rVV10", "starting_structure": "a calculated one from the Alexandria database"}, "ground_state": {"method": "r²SCAN+rVV10", "program": "dft", "energy_above_hull_meV_per_atom": 29, "magnetic_order": "none"}, "notes_on_the_results": {"notes": ["Without the coupling, neither edge is a threefold level that lies clear of the other bands, so no split-off energy is given.", "Spins at the valence edge: the band's two branches lie 9.5 meV apart. The edge is a valley away from the k-points at which time reversal makes them meet, so it has no linear coefficient.", "Spins at the conduction edge: the band's two branches lie within 1 meV of each other. Near the zone-boundary point k = (0.5, 0, 0) they part by 2αk, with a linear coefficient α of 0.11 eV Å along [0 1 0] and next to nothing across it. The spins keep mostly to one axis, roughly along [3 0 1]. Their component along it makes up 92% of their squared length, with each direction of k weighted by its splitting squared. Rashba's pattern makes up 70% of the spins' squared length, with the same weights."]}, "run_times": {"this_property": ["r²SCAN single point, 2 runs (6 atoms): 7 s (96 k-points) and 12 s (360 k-points) on 4 vCPUs (Intel Xeon).", "r²SCAN single point with band energies, 3 runs (6 atoms, 96 k-points): from 5 s (bands at 22 k-points) to 14 s (bands at 177 k-points) on 4 vCPUs (Intel Xeon), summing to 31 s.", "r²SCAN+SOC single point with band energies (6 atoms, 96 k-points, with a search for the band edges over many further k-points): 13 s on 16 vCPUs (Intel Xeon).", "Together these used 6.8 vCPU-minutes."]}}